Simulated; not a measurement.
{"formula": "SrMoO4", "space_group": "I4_1/a", "property": "the electronic and static permittivities, Born charges and optical vibrations at Γ", "method": {"name": "the dielectric response, starting from the crystal as relaxed in r²SCAN+rVV10", "program": "our DFT code", "run_in": "r²SCAN+rVV10", "as_run": ["Our DFT code calculated the response to a field by perturbation theory in r²SCAN, and the vibrations at Γ from displacements in r²SCAN+rVV10, for the relaxed crystal."], "by_quantity": ["birefringence: r²SCAN, of the electrons alone, at long wavelengths; in size", "electronic permittivity: r²SCAN", "refractive index: r²SCAN, of the electrons alone, at long wavelengths"], "in_general": "Perturbation theory gives the electronic permittivity and, except in most magnets, the Born charges. Where it can't take the ground state's functional, another stands in. Harmonic vibrations give the ions' part. Against measurements, r²SCAN's electronic permittivity was typically 5% off (HSE06's 2%), at worst 31% high or 66% low, and the top frequency 3%. Across 120 crystals, r²SCAN's static permittivity was typically 4% off below 20, and 21% above. Our DFT code gives the electrons' response and force constants. A repeat uses VASP. Our own scripts take slopes where runs give only forces or Berry phases, impose symmetry and sum rules, find the modes, and apply Gonze and Lee's formulas."}, "notes": ["Our DFT code calculated the response to a field by perturbation theory in r²SCAN, and the vibrations at Γ from displacements in r²SCAN+rVV10, for the relaxed crystal."], "structure": {"origin_choice": 2, "cell": {"a": 5.385, "c": 11.894}, "sites": [["Sr", "4a", 0, 0.25, 0.125], ["Mo", "4b", 0, 0.25, 0.625], ["O", "16f", 0.1404, 0.0138, 0.7072]], "relaxed_in": "r²SCAN+rVV10", "starting_structure": "a measured one from the Crystallography Open Database"}, "values": {"electronic_permittivity": "3.51 (in r²SCAN)", "static_permittivity": 9.1, "refractive_index": "1.872 (in r²SCAN)", "birefringence": "0.004 (in r²SCAN)", "lowest_optical_vibration_at_Γ_in_cm⁻¹": 96, "highest_vibration_at_Γ_without_the_longitudinal_shift_in_cm⁻¹": 905, "highest_vibration_at_Γ_with_the_longitudinal_shift_in_cm⁻¹": 920}, "notes_on_the_results": {"notes": ["Electronic permittivity ε∞, with the ions held: 3.50 in the plane of a and b and 3.52 along c, with a mean of 3.51. Well below the gap and above the vibrations, the mean gives a refractive index of 1.872, and the birefringence is 0.004, with the higher index for a field along c.", "Born charges in e, as means over directions: Sr +2.88, Mo +4.29, O −1.79 (principal values −3.25, −1.14 and −0.98).", "Static permittivity, with the ions free and the cell held: 9.83 in the plane of a and b and 7.76 along c, with a mean of 9.14. Of the 5.64 that the ions add to the mean, 2.18 comes from the vibration at 130 cm⁻¹ (kinetic energy 80% O and 19% Sr), 1.06 from that at 173 cm⁻¹ (45% Sr, 30% O and 25% Mo) and 0.62 from that at 813 cm⁻¹ (78% O and 22% Mo). The polar vibrations' mean frequency, weighted by what each adds and taken over inverse squares, is 169 cm⁻¹.", "Optical vibrations at Γ, without the longitudinal shift, run from 96 to 905 cm⁻¹, and number 33. The lowest one's kinetic energy is 64% Mo, 22% O and 14% Sr, and the highest one's 100% O. With the field that a long polar wave brings, the highest frequency in any direction is 920 cm⁻¹, and that vibration's kinetic energy is 79% O and 21% Mo."]}, "run_times": {"this_calculation": ["Our DFT code, r²SCAN+rVV10 finite-difference Γ-point phonons with their ground state (12 atoms, 75 k-points): 2.5 min on 16 vCPUs (AMD EPYC).", "Our DFT code, r²SCAN DFPT permittivity and Born charges with their ground state (12 atoms, 75 k-points): 33 s on 16 vCPUs (AMD EPYC).", "Together these used 49 vCPU-minutes."]}}